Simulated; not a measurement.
{"formula": "Pt4GeSi", "space_group": "P4/mmm", "property": "optical response and colour of a metal", "method": {"name": "r²SCAN", "program": "dft", "known_error": "In our tests on 21 metals, its reflectance near 633 nm missed the measured one by 4 percentage points in the median, but by 19 to 28 in copper, TiN and AuAl₂, and in an earlier test by 38 in VN."}, "notes": ["The spectrum is that of independent particles, without local fields or spin–orbit coupling. The free electrons' damping isn't calculated, but taken as 0.1 eV. The transitions between bands are smeared by 0.1 eV, and their lifetimes, which would smooth peaks and dips, are left out.", "A reflectance is a flat surface's at normal incidence, and the colour is that of its mirror reflection in daylight. They and ε are means over polarisations. The film is free-standing and has that mean ε, and the sunlight is AM1.5G. The sphere is far smaller than the wavelength, and a value for a range is a mean over photon energy.", "The lowest plasmon is taken as the first energy at which ε₁ rises through zero with an ε₂ under 2, or under 5 if that zero is sharp. The strongest peak of energy loss can lie far higher. Over 8 eV ε₁ often grazes zero, so the plasmon can be many eV wide, and another zero could have counted. Its energy hasn't been tested against measurement."], "structure": {"cell": {"a": 3.953, "c": 6.161}, "sites": [["Pt", "4i", 0, 0.5, 0.2607], ["Ge", "1a", 0, 0, 0], ["Si", "1d", 0.5, 0.5, 0.5]], "relaxed_in": "r²SCAN", "starting_structure": "a calculated one from the Alexandria database"}, "values": {"unscreened_plasma_energy_of_free_electrons_eV": 7.19, "least_unscreened_plasma_energy_over_polarisations_eV": 5.96, "polarisation_of_plasmon_and_onset": "along c", "lowest_plasmon_eV": 20.52, "interband_onset_eV": null, "reflectance_percent": {"450 nm": 53, "550 nm": 60, "633 nm": 63, "650 nm": 64}, "permittivity_at_633_nm": {"ε1": -6.2, "ε2": 17}, "interband_ε2": {"0.5 eV": 23, "0.75 eV": 13, "1 eV": 12, "1.25 eV": 16, "1.5 eV": 18, "2 eV": 16, "3 eV": 11, "5 eV": 8.1}, "plasmonic_quality_−ε1/ε2_at_633_nm": 0.37, "colour_CIELAB": {"L*": 82, "a*": 0, "b*": 7, "C*": 7}, "sunlight_absorbed_by_an_opaque_piece_percent": 34, "daylight_through_a_10_nm_film_percent": 28, "width_of_hyperbolic_range_eV": 0.0, "absorption_of_a_small_sphere_in_water_um2_per_um3": {"400 to 700 nm": 20, "700 to 1350 nm": 4.7}, "mean_interband_ε2_from_800_to_2500_nm": 15}, "ground_state": {"method": "r²SCAN", "program": "dft", "energy_above_hull_meV_per_atom": 0, "magnetic_order": "none"}, "notes_on_the_results": {"notes": ["The free electrons' plasma energy is 7.19 eV (6.0 across c and 9.2 along c). The plasmon is given for light polarised along c, where the crystal conducts best. That polarisation's ε₁ first rises through zero at 3.57 eV, but with an ε₂ of 5.9 that is too damped to count as a plasmon. The lowest zero that is sharp, or has little loss, is the plasmon at 20.52 eV.", "Up to 8 eV, the mean ε₂ of the transitions between bands has local peaks of 18 at 1.6 eV and 10 at 3.9 eV. For light polarised along c, the ε₂ of the transitions between bands is already over 1 at 0.3 eV, the lowest energy that is looked at, so no onset is given. A clear window, in which it stays under 1 just above the plasmon, is looked for only where the plasmon lies under 5 eV.", "At 633 nm, by axis, ε is −1.3 + 21i across c and −16 + 9.5i along c. Depending on the polarisation, it reflects 55% across c and 79% along c, a contrast of 24 points.", "Between 0.5 and 5 eV, a small sphere of it in water absorbs with its most prominent peak at 3.32 eV, where its cross-section for each volume is 43 μm² per μm³ and ε is −1.6 + 5.6i for the polarisation that absorbs most. By 5 eV that cross-section has risen further, to 56. The sphere's plasmon needs ε₁ near −3.5 and a small ε₂.", "From 4.67 eV to 6.36 eV, ε₁ is negative for one polarisation and positive for another, and that is the widest of several such stretches. But to count as hyperbolic it has to be larger in size than ε₂ in both, and no such range is 0.05 eV wide. Within that stretch it comes nearest at 4.90 eV, where ε is −1.3 + 9.2i across c and 0.88 + 6.3i along c."]}, "run_times": {"this_property": ["r²SCAN single point with independent-particle optics (6 atoms, 640 k-points, 320-point k-mesh for the optics, 97 bands, k·p interpolation between the k-points): 59 s on 4 vCPUs (AMD EPYC)."]}}